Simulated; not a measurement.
{"formula": "Li2AcNpF8", "space_group": "I-4", "property": "relaxed structure and formation energy", "method": {"name": "r²SCAN+U (U = 1 eV on Np)", "program": "dft", "known_error": "On 18 oxides and halides of Np and Pu in our tests, each left out of the fit of its elements' energies, it missed measured formation enthalpies by 0.04 eV per atom on average, but, partly against estimated enthalpies, it put some halides 0.05 to 0.27 too low."}, "notes": ["A learned potential took the relaxation's first steps, and DFT finished it. No distortion of lower symmetry was looked for, except any that an order of spins or orbitals brings, so the crystal may be unstable against one.", "The values with spin–orbit coupling rest on a further run, with no atom moved and the spins started along c. All the others leave it out.", "The hull is built from a list of measured and predicted phases of these elements, in the same method. Most of those were relaxed by a learned potential and then loosely by DFT, which in a few left the potential's cell as it was.", "The energies of the metals with a U, and of O₂, F₂ and Cl₂, each have a shift that is fitted to measured formation enthalpies.", "In our tests on halides, partly against estimated enthalpies, the method favoured trivalent Np too much, by up to 0.25 eV per atom, which bears on the energy above the hull.", "A label such as Li1 counts that element's sites, in the structure's order.", "The formation energy is relative to bcc Li, fcc Ac, Np's fitted energy and F₂'s fitted energy.", "Our list of phases has no other structure of this formula, so none was compared.", "The moments on neptunium are the spins alone, without the orbital moment, which opposes the spin and is usually as large or larger. The real moments on neptunium, and their order, may be quite different, or they may vanish.", "Actinium and neptunium have no stable isotopes, so this crystal is radioactive.", "The formation energy isn't corrected for spin–orbit coupling.", "In our tests on NpO₂ and PuO₂, the gap in r²SCAN+U was 0.9 to 1.4 eV too narrow (against the measured gaps in McCleskey et al., J. Appl. Phys. 113, 013515, 2013).", "With spin–orbit coupling a gap in r²SCAN+U is usually too narrow, so it needn't be nearer the real one than the gap without.", "r²SCAN+U can choose the wrong magnetic order, or give one to a crystal that really has none."], "caution": "Some of these results are doubtful; see the notes after them.", "values": {"formation_energy_eV_per_atom": -3.928, "energy_above_hull_meV_per_atom": 66, "band_gap_eV": 3.03, "gap_is_direct": true, "least_direct_gap_eV": 3.03, "density_g_per_cm3": 6.19, "volume_Å3_per_atom": 14.08, "magnetic_order": "ferromagnetic", "kind_of_order_is_decided_in_this_method": false, "net_moment_μB_per_formula_unit": 4.0, "band_gap_with_spin_orbit_eV": 2.81, "dimensions_of_bonding": 3, "is_polar": false, "nearest_neighbours_Å": {"Li–F": 1.89, "Np–F": 2.39, "Ac–F": 2.48}, "neighbours": {"Li1": "4 F at 1.89 Å [LiF₄ tetrahedron, angles 105 to 118°]", "Li2": "4 F at 1.90 Å [LiF₄ tetrahedron, angles 103 to 123°]", "Ac": "8 F (4 at 2.48 and 4 at 2.53 Å) [AcF₈ triangular dodecahedron]", "Np": "8 F (4 at 2.39 and 4 at 2.45 Å) [NpF₈ triangular dodecahedron]", "F1": "1 Li at 1.89 Å, 1 Np at 2.45 Å and 1 Ac at 2.48 Å", "F2": "1 Li at 1.90 Å, 1 Np at 2.39 Å and 1 Ac at 2.53 Å"}, "shortest_distances_of_other_pairs_Å": {"Li–Ac": 3.78, "Li–Np": 3.78, "Li–Li": 3.99, "Ac–Np": 3.99}, "lowest_mixture_of_other_formulas": [{"formula": "AcF3", "space_group": "P6_3cm", "share_of_atoms": 0.333, "formation_energy_eV_per_atom": -4.593, "structure_is_by_analogy": true}, {"formula": "LiF", "space_group": "Fm-3m", "share_of_atoms": 0.333, "formation_energy_eV_per_atom": -3.182, "structure_is_from": "the Materials Project"}, {"formula": "NpF3", "space_group": "P6_3cm", "share_of_atoms": 0.333, "formation_energy_eV_per_atom": -4.209, "structure_is_by_analogy": true}], "energy_above_that_mixture_meV_per_atom": 66}, "structure": {"cell": {"a": 5.34, "c": 11.854}, "sites": [["Li", "2a", 0, 0, 0], ["Li", "2c", 0, 0.5, 0.25], ["Ac", "2b", 0, 0, 0.5], ["Np", "2d", 0, 0.5, 0.75], ["F", "8g", 0.1391, 0.2702, 0.9177], ["F", "8g", 0.1543, 0.7715, 0.3261]], "relaxed_in": "r²SCAN+U (U = 1 eV on Np)", "before_relaxation": {"source": "a calculated one from the Alexandria database", "space_group": "I-4", "cell": {"a": 5.422, "c": 11.852}, "sites": [["Li", "2a", 0, 0, 0], ["Li", "2c", 0, 0.5, 0.25], ["Ac", "2b", 0, 0, 0.5], ["Np", "2d", 0, 0.5, 0.75], ["F", "8g", 0.1459, 0.2713, 0.916], ["F", "8g", 0.1622, 0.7718, 0.3282]]}}, "notes_on_the_results": {"notes": ["The lowest orders that were compared lie within 1 meV per magnetic atom of each other, so in this method the crystal would order only below about 10 K, if at all, unless other pairs of spins couple more strongly.", "Through its 4 F, each Li shares corners with 4 Ac and 4 Np. Through its 8 F, Ac shares edges with 4 Np, and corners with 8 Li. Through its 8 F, Np shares edges with 4 Ac, and corners with 8 Li.", "The magnetic order is undecided, since the lowest states are too close to rank with confidence.", "An order of the f orbitals strains the crystal by up to 0.5% and shifts atoms by up to 0.02 Å, which is averaged out in the structure that is given.", "Occupations of the f shells' natural orbitals, out of 1 for each spin, with U = 1 eV on Np: Np, majority 1.00 × 2, 0.99 × 2, 0.03, 0.02 × 2 and minority 0.03, 0.02 × 5, 0.01. These 5f orbitals are found without spin–orbit coupling, which would mix them, so the real states are combinations of them.", "The electrons with a U may settle in several states, and this is the lowest that a search found in this cell. The orbitals with a U have less symmetry than the starting structure, and the atoms were free to follow.", "The band gap is direct, at the zone-boundary point k = (0, 0, 1). Both edges of the gap belong to the majority spin. The conduction bands are as low at the zone-boundary point k = (0.5, 0.5, 0), to within 0.01 eV. Here k is in the reciprocal axes of the conventional cell."]}, "run_times": {"relaxation_and_ground_state": ["The learned potential PET-OMat, first guess at the structure, which DFT may not use (12 atoms): 16 s on 4 vCPUs (Intel Xeon).", "r²SCAN+U single point, 11 runs (spin-polarised): from 23 s (12 atoms, 32 k-points, light settings) to 3.0 min (12 atoms, 60 k-points) on 4 vCPUs (Intel Xeon), summing to 13 min.", "r²SCAN+U single point, 5 runs (24 atoms, spin-polarised): from 14 s (36 k-points, light settings) to 3.3 min (128 k-points) on 16 vCPUs (Intel Xeon), summing to 4.8 min.", "r²SCAN+U search for the lowest filling of the orbitals, 3 runs (12 atoms, 16 k-points, spin-polarised, light settings): 37 to 47 s each on 4 vCPUs (Intel Xeon), summing to 2.1 min.", "r²SCAN+U relaxation, 5 runs (12 atoms, spin-polarised): from 68 s (60 k-points, 4 steps) to 3.0 min (256 k-points, 2 steps) on 16 vCPUs (Intel Xeon), summing to 12 min.", "r²SCAN+U single point with band energies, 2 runs (12 atoms, 256 k-points, spin-polarised): 56 s (bands at 44 k-points) and 83 s (bands at 123 k-points) on 16 vCPUs (Intel Xeon).", "r²SCAN+U single point with band energies (12 atoms, 32 k-points, bands at 16 k-points, spin-polarised): 80 s on 4 vCPUs (Intel Xeon).", "r²SCAN+U+SOC single point with band energies, 2 runs (12 atoms, 32 k-points): 69 s (bands at 16 k-points) and 4.8 min (with a search for the band edges over many further k-points) on 16 vCPUs (Intel Xeon).", "Together these used 7.6 vCPU-hours."]}}